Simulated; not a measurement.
{"formula": "BOS", "space_group": "P1", "property": "surface energy and band edges", "of": {"face": "(0 1 0)", "terminations": ["2 O, with 2 B at 0.47 Å beneath it as cut", "S, with S at 0.16 Å and 2 B at 1.40 Å beneath it as cut"]}, "method": {"name": "r²SCAN+rVV10 on a slab", "program": "dft"}, "notes": ["The cut breaks no bond between nearest neighbours.", "The slab's two sides differ, so its energy and stress are their means, and any pair of numbers is in the order of the terminations.", "The slab is bare and stoichiometric. A learned potential (PET-OMat) chose its cut.", "The remaining notes are on the crystal's structure and ground state.", "The gap in r²SCAN+rVV10 is typically 20 to 30% too narrow, by our tests."], "caution": "Some of these results are doubtful; see the notes after them.", "structure": {"cell": {"a": 4.812, "b": 4.706, "c": 5.121, "alpha": 68.97, "beta": 62.82, "gamma": 60.17}, "sites": [["B", "1a", 0, 0, 0], ["B", "1a", 0.4786, 0.0149, 0.0119], ["O", "1a", 0.2384, 0.8828, 0.1325], ["O", "1a", 0.7378, 0.8992, 0.1175], ["S", "1a", 0.0418, 0.3158, 0.6628], ["S", "1a", 0.4351, 0.3567, 0.6954]], "relaxed_in": "r²SCAN+rVV10", "starting_structure": "a calculated one from the Alexandria database", "slab": {"atoms": 36, "thickness_A": 24.1, "surface_cell": {"a": 4.81, "b": 5.12, "gamma": 117.2}}}, "values": {"mean_surface_energy_J_per_m2": null, "ionisation_energy_eV": null, "electron_affinity_eV": null}, "ground_state": {"method": "r²SCAN+rVV10", "program": "dft", "energy_above_hull_meV_per_atom": 86, "magnetic_order": "none"}, "notes_on_the_results": {"notes": ["As cut, the slab has an electric field inside, from a polar cut or from charge that passes between its sides, and it wasn't relaxed. Another termination of this face needn't have one. Such a field tilts a slab's levels, and makes its energy depend on its thickness. So its figures are unreliable, and none is given as a value."], "on_the_method": {"known_error": "None applies, since it gives no value."}}, "run_times": {"this_property": ["The learned potential PET-OMat, first guess at the structure, which DFT may not use (6 atoms): 11 s on 4 vCPUs (AMD EPYC).", "The learned potential PET-OMat, screening and relaxations of candidate slabs, 4 runs (at most 128 atoms): from 52 s (1 face) to 6.0 min (14 faces) on 16 vCPUs (AMD EPYC), summing to 9.8 min.", "r²SCAN+rVV10 single point, 6 runs (cell with vacuum): from 10 s (36 atoms, 20 k-points) to 31 s (42 atoms, 20 k-points) on 16 vCPUs, summing to 93 s.", "r²SCAN+rVV10 single point, 5 runs: from 8 s (6 atoms, 120 k-points) to 46 s (30 atoms, 6 k-points, cell with vacuum) on 4 vCPUs (Intel Xeon), summing to 1.7 min.", "r²SCAN+rVV10 relaxation in a fixed cell, 2 runs (12 k-points, cell with vacuum, 14 steps): 27 s (30 atoms) and 1.8 min (42 atoms) on 16 vCPUs.", "r²SCAN+rVV10 single point with band energies (42 atoms, 20 k-points, bands at 29 k-points, cell with vacuum): 37 s on 16 vCPUs (AMD EPYC).", "r²SCAN+rVV10 single point with band energies, 2 runs (6 atoms, bands at 1 k-point): 8 s (80 k-points) and 11 s (180 k-points) on 4 vCPUs (Intel Xeon).", "HSE06 single point with band energies (6 atoms, 180 k-points, bands at 3 k-points): 9 s on 16 vCPUs (AMD EPYC).", "HSE06 single point (30 atoms, 6 k-points, cell with vacuum): 47 s on 16 vCPUs (Intel Xeon).", "Together these used 4.2 vCPU-hours.", "These runs were for 4 cuts of its faces together."]}}